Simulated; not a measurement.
{"formula": "Ba2WO3F4", "space_group": "Cc", "property": "point defect", "of": {"defect": "interstitial W"}, "method": {"name": "r²SCAN supercell at one k-point, searched from several starting structures in PBEsol, relaxed in VASP, given its energies by single points in our DFT code, corrected for its size, and set against HSE06's band edges", "program": "VASP 6.6.1 for the supercells' structures, with our DFT code for their energies, our DFT code for the band edges and the permittivity, and pydefect 0.10.1 for the correction", "known_error": "This sort of defect wasn't checked systematically, but donors' levels deeper than 0.1 eV were 0.4 eV from measured ones on average, and anion vacancies' 0.6 eV; formation energies were 0.5 eV off for Schottky and Frenkel pairs, nearly all in halides, and a like calculation of neutral oxygen vacancies was 0.8 eV off. All those tests but the oxygen vacancies' had VASP's energies for the supercells, and not our DFT code's. The cells weren't relaxed again in our DFT code, which would usually change the energies only slightly. A capture's relaxation and emission peak are more sensitive to that."}, "notes": ["Charges from +6 to 0 were calculated, in a supercell of 80 atoms whose images lie 11.5 Å apart. There, at one mean-value k-point, away from Γ, VASP relaxed 25 defect structures with PBEsol, and then, with r²SCAN, the best at each charge that the defect held. A relaxation stops, often at its first step in the second functional, once it is predicted to gain under 4 meV more in the first or 8 meV in the second, and that gain is counted. One that runs out of steps may have up to 50 meV left. The size correction (after Kumagai and Oba) uses a static permittivity of 10.4 to 19.5 by axis.", "The remaining notes are on the crystal's structure and ground state.", "In a wide-gap oxide of Ti, V, Nb, Ta, Mo or W, the gap in r²SCAN is typically 0 to 15% below the measured edge of absorption, by our tests.", "With spin–orbit coupling a gap in r²SCAN is usually too narrow, so it needn't be nearer the real one than the gap without."], "caution": "Some of these results are doubtful; see the notes after them.", "structure": {"cell": {"a": 11.481, "b": 9.438, "c": 7.186, "beta": 126.06}, "sites": [["Ba", "4a", 0, 0.1181, 0], ["Ba", "4a", 0.2076, 0.3246, 0.6716], ["W", "4a", 0.3827, 0.031, 0.5483], ["O", "4a", 0.0583, 0.4077, 0.1783], ["O", "4a", 0.2833, 0.1835, 0.3929], ["O", "4a", 0.3674, 0.0607, 0.7919], ["F", "4a", 0.0022, 0.1507, 0.3785], ["F", "4a", 0.1886, 0.0834, 0.893], ["F", "4a", 0.32, 0.4628, 0.0567], ["F", "4a", 0.4619, 0.1664, 0.1905]], "relaxed_in": "r²SCAN", "starting_structure": "a calculated one from the Materials Project"}, "values": {"host_band_gap_eV": 5.29, "stable_charges": [6, 5, 4, 3, 1, 0], "further_charges_may_be_stable": true, "transition_levels": [{"charges": "+6/+5", "above_valence_band_eV": 2.0, "below_conduction_band_eV": 3.3}, {"charges": "+5/+4", "above_valence_band_eV": 3.0, "below_conduction_band_eV": 2.3}, {"charges": "+4/+3", "above_valence_band_eV": 3.32, "below_conduction_band_eV": 1.97}, {"charges": "+3/+1", "above_valence_band_eV": 4.12, "below_conduction_band_eV": 1.17}, {"charges": "+1/0", "above_valence_band_eV": 4.63, "below_conduction_band_eV": 0.66}], "formation_energy_with_fermi_level_at_valence_band_top_eV": {"+6": -15.66, "+5": -13.66, "+4": -10.67, "+3": -7.35, "+2": -2.96, "+1": 0.89, "0": 5.52}, "formation_energy_with_fermi_level_in_mid_gap_eV": -0.43, "growth_for_these_energies": {"favours_the_defect": "most", "chemical_potentials_from_elements_at_0_K_eV": {"W": 0.0}, "in_equilibrium_with": ["elemental W"]}, "opposite_growth": {"chemical_potentials_from_elements_at_0_K_eV": {"W": -6.17}, "in_equilibrium_with": ["O₂ gas at 1000 K and 1 bar", "solid BaF₂ from the Materials Project"], "adds_to_formation_energy_eV": 6.17}, "unpaired_electrons": {"+6": 0, "+5": 1, "+4": 2, "+3": 3, "+1": 1, "0": null}, "capture_of_a_carrier": {"charge_before": 4, "captures": "hole", "zero_phonon_line_eV": 3.0, "relaxation_energy_eV": 1.5, "mean_phonon_energy_meV": null, "huang_rhys_factor": null, "classical_barrier_to_nonradiative_capture_eV": null, "emission_peak_if_radiative_eV": 1.5, "emission_width_at_300_K_eV": 0.78}}, "ground_state": {"method": "r²SCAN", "program": "our DFT code", "energy_above_hull_meV_per_atom": 0, "magnetic_order": "none"}, "notes_on_the_results": {"notes": ["Aligned by the mean electrostatic potential, HSE06's valence-band top lies 0.73 eV below r²SCAN's, and its conduction-band bottom 0.43 eV above r²SCAN's, whose gap is 4.13 eV with the supercell's settings. These values leave out spin–orbit coupling, which narrows the ground state's gap by 0.11 eV. Unless it is said below, a deep level stays put while those edges move, so its depth changes by that edge's shift.", "The formation energies and levels are from single points in our DFT code with r²SCAN, at the same k-point, on the structures that VASP relaxed: the perfect cell's and the defect's at charges of +6, +5, +4, +3, +2, +1 and 0. The elements' energies are our DFT code's too, as the chemical potentials are. The structures, the spins, the orbitals that decide which states count and the relaxation that follows a capture are VASP's. So are r²SCAN's own gap and band edges above, and the energy by which the perfect crystal traps a carrier, which therefore compares only roughly with the energies here.", "The level (+3/+1) takes more than one electron at once (negative U), and there the charge +2 lies 0.27 eV higher.", "At a charge of +4, with two unpaired electrons and 74% of the atoms' spin on one W, it has 2 O at 1.87 to 1.92 Å and 4 F at 1.96 to 2.09 Å, and one F atom has moved 1.3 Å towards it. At a charge of +3, with three unpaired electrons and 65% of the atoms' spin on one W, it has 2 O at 1.93 Å and 4 F at 2.02 to 2.10 Å, and one F atom has moved 1.2 Å towards it. At a charge of +5, with one unpaired electron and 76% of the atoms' spin on one W, it has 2 O at 1.81 to 1.87 Å and 4 F at 1.92 to 2.01 Å, and one Ba atom has moved 2.1 Å away from it. At a charge of +6, it has 2 O at 1.78 Å and 4 F at 1.87 to 1.95 Å, and one Ba atom has moved 2.2 Å away from it. At a charge of +1, with one unpaired electron and 80% of the atoms' spin on three W, it has 2 O at 1.82 to 1.86 Å and 2 F at 1.93 to 2.05 Å, and one Ba atom has moved 1.2 Å away from it.", "At a charge of +4 the defect can capture a hole from the valence-band top, which frees 3.00 eV. The atoms then rearrange, by 39.7 amu^½ Å in mass-weighted distance, and give 1.50 eV to phonons, so the emission peaks at 1.50 eV. Of that relaxation, 0.46 eV is the correction for the cell's size, mostly for the ions' polarisation beyond it. The motion and its forces are only those within the cell. An atom moves by 1.5 Å or more, so that distance is too long if a like site lies nearer. By the forces that set off that motion, the phonons' mean energy is 59 meV, and so the Huang–Rhys factor is 25. That makes the band 0.70 eV wide at half its height in the cold, and 0.78 eV at 300 K. The two states' parabolas cross 0.37 eV up, which is the classical barrier to capture without light. Any error in HSE06's gap passes into these energies. One pair of parabolas doesn't describe so long a move, so the phonons' energy, the Huang–Rhys factor and the barrier can't be trusted. This isn't the light of a transition within W's own d or f shells, which wasn't calculated. The hole is taken from its band's edge, though by this method it first traps itself in this crystal, by 1.47 eV, which would lower the zero-phonon line by as much. In our tests in GaN, this method's emission peaks were 0.15 to 0.9 eV too low.", "Where W has a partly filled d or f shell, its levels are less sure, since r²SCAN misplaces such a shell. The spin isn't settled, since with two unpaired electrons the charge of 0 lies only about 0.06 eV higher than with none. No run was made at a negative charge, since the search stops where PBEsol shows no level of the defect's own for more electrons, so such a state isn't ruled out. At a charge of +6 the correction for the cell's size is 5.5 eV. It takes the charge as a point, and hasn't been tested here at so high a charge, so what rests on that state is less sure than usual.", "F₂ and O₂ are taken as no richer than at 1000 K and 1 bar, and all else is at 0 K. With the Fermi level less than 2.73 eV above the valence-band top its energy is below zero, so it would form until it had pushed the Fermi level back.", "The size correction reaches 5.5 eV, so the energy at a charge of +6, +5, +4 and +3 is less sure. Its structure at a charge of 0 isn't described here, and may differ by bonds that are broken or made. Each charge's spin was chosen at a k-point that splits degenerate levels, and in PBEsol unless another came close there, so a higher one may be the true one. Only its likeliest places were calculated, so a lower one may have been missed. At a charge of +5 and +6 it has pushed one Ba so far that it may have taken that atom's site, and left that atom as the interstitial. The two may then cost less apart. Only the nearest neighbours are listed, so longer bonds may be left out. In such a compound of W, HSE06's gap may be too wide as well as too narrow, and the levels' depths err with it. The edges' error also passes into the formation energies of charged states, and of those with a shallow or localised carrier."]}, "run_times": {"this_property": ["Our DFT code, r²SCAN single point (20 atoms, 32 k-points): 19 s on 4 vCPUs (Intel Xeon).", "Our DFT code, HSE06 single point with band energies (20 atoms, 18 k-points, bands at 2 k-points): 53 s on 16 vCPUs (AMD EPYC).", "Our DFT code, r²SCAN single point with band energies (20 atoms, 60 k-points, bands at 4 k-points): 28 s on 4 vCPUs (Intel Xeon).", "Our DFT code, r²SCAN DFPT Γ-point phonons, permittivity and Born charges with their ground state (20 atoms, 32 k-points, further k-points of its own for the field's response): 57 s on 16 vCPUs (AMD EPYC).", "pydefect, finite-size charge corrections, 31 runs: 1 to 3 s each on 4 vCPUs (AMD EPYC), summing to 61 s.", "Our DFT code, r²SCAN single point, 8 runs (1 k-point): from 38 s (81 atoms) to 2.2 min (81 atoms, spin-polarised, charged cell) on 4 vCPUs (Intel Xeon), summing to 11 min.", "Its runs, timed or not, include those on the perfect crystal, and any on an element, but not those behind its hull of competing phases."]}}